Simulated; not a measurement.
{"material": "amorphous La₀.₉Si₀.₁O₁.₅₅ on GaN", "family": "amorphous insulators on GaN and silicon carbide", "design": {"channel": "GaN", "host": "La", "guest": "Si", "share": 0.1, "nitrogen": 0}, "what": "one cell of amorphous La₀.₉Si₀.₁O₁.₅₅", "formula": "La34O59Si4", "method": "Quenched from the melt with the learned potential PET-MAD, which also gave the vibrations, and relaxed with its cell in r²SCAN (our DFT code). The gap with vibrations is from one snapshot, so its difference from the gap at rest is noisy. A gap is at Γ. It passes over one filled level for every 20 anions, and up to as many empty ones that are spread over fewer than ten atoms. The optical permittivity is from r²SCAN in VASP.", "check_against_measurements": {"summary": "Barriers for holes were compared with 18 photoemission values from three groups, mostly of simple oxides on GaN. A change of insulator within one group's values was 0.63 eV off, against 1.03 eV for predicting no change, but among the metal oxides alone it was hardly better than predicting no change. Barriers for electrons failed the same check (1.6 eV off, no better than no change), and oxynitrides, the interface's own dipole and the other properties are unchecked.", "properties": {"barrier for holes": {"bar": "missed, with an error in a change of 0.63 eV, where 0.5 was allowed and predicting no change gives 1.03", "least_change_taken_as_resolved": "0.65 eV"}}, "failed": {"barrier for electrons": "an error in a change of 1.63 eV, against a bar of 0.50 and 1.60 for predicting no change"}}, "known_limit": "Against 12 measured cases on GaN and SiC, ten of this method's conduction edges were within about 0.8 eV, as often high as low. MgO's was about 3 eV too low, and that of an oxide of Al and Ti 1.5 eV too high. So a change in the barrier for electrons between insulators was no better than predicting none.", "caveats": ["By our own rule, a cell is partly crystallised if its cations' strongest Bragg peak is over half a perfect crystal's. Glassy ones have 0.15 to 0.4 of it, and some lie between.", "The hybrid's gaps of these glasses can miss those of real films by about 2 eV either way. Silica's is 9.9 eV against a measured 8.9 (Afanas'ev and Stesmans, 2000), and MgO's barriers on GaN are 2.3 eV for holes and 0.1 for electrons, against a measured 1.2 and 2.8 (Supardan and colleagues, 2019)."], "quench_ps": 13.8, "partly_crystallised": false, "density_g_cm3": 5.742, "optical_permittivity_zz": 3.913, "gap_ev": {"r2scan": 3.887, "hse06": 4.877, "dielectric_dependent_pbe0": 5.663, "dielectric_dependent_pbe0_with_vibrations": 5.337}, "cations": {"La": {"anions_around": 6.412, "median_bond_angstrom": 2.458}, "Si": {"anions_around": 4.0, "median_bond_angstrom": 1.633}}, "largest_force_left_ev_angstrom": 0.037, "structure_from_learned_potential": {"lattice_angstrom": [[11.839, 0.0, 0.0], [0.0, 11.839, 0.0], [0.0, 0.0, 11.839]], "sites_fractional": [["O", 0.2281, 0.0295, 0.3101], ["O", 0.5032, 0.994, 0.1151], ["O", 0.1357, 0.1414, 0.5968], ["O", 0.4693, 0.024, 0.375], ["La", 0.1181, 0.9483, 0.703], ["Si", 0.5479, 0.8681, 0.0728], ["O", 0.7859, 0.9823, 0.3905], ["La", 0.0451, 0.3034, 0.481], ["La", 0.3147, 0.0953, 0.5059], ["O", 0.6921, 0.1779, 0.6499], ["O", 0.6278, 0.242, 0.3693], ["La", 0.6229, 0.0544, 0.4923], ["O", 0.9641, 0.9606, 0.8413], ["O", 0.1347, 0.6324, 0.4813], ["O", 0.2693, 0.4831, 0.1065], ["La", 0.7456, 0.3691, 0.5574], ["Si", 0.2307, 0.5205, 0.9775], ["O", 0.7996, 0.5153, 0.1259], ["La", 0.7992, 0.8302, 0.551], ["La", 0.4853, 0.1646, 0.2434], ["O", 0.0243, 0.1513, 0.3285], ["O", 0.0262, 0.2223, 0.0335], ["La", 0.8219, 0.8183, 0.8738], ["O", 0.7684, 0.7292, 0.3779], ["La", 0.1881, 0.2097, 0.2264], ["La", 0.8653, 0.1018, 0.6993], ["La", 0.2917, 0.7347, 0.5624], ["O", 0.6931, 0.4997, 0.4052], ["La", 0.2001, 0.28, 0.7468], ["O", 0.1369, 0.4136, 0.6238], ["O", 0.6017, 0.2541, 0.0995], ["Si", 0.7566, 0.6073, 0.7193], ["O", 0.4155, 0.5672, 0.5529], ["La", 0.7933, 0.8649, 0.222], ["La", 0.9766, 0.422, 0.132], ["La", 0.8769, 0.5678, 0.3543], ["La", 0.5718, 0.6685, 0.4344], ["O", 0.5495, 0.3869, 0.8555], ["La", 0.2765, 0.7631, 0.8755], ["O", 0.5591, 0.4919, 0.0684], ["O", 0.8418, 0.1612, 0.9152], ["La", 0.0435, 0.5739, 0.6463], ["La", 0.4375, 0.6253, 0.1279], ["La", 0.9947, 0.0148, 0.0242], ["La", 0.2107, 0.5532, 0.3152], ["O", 0.299, 0.9463, 0.7973], ["O", 0.3547, 0.218, 0.8632], ["O", 0.8752, 0.2186, 0.516], ["O", 0.3567, 0.2659, 0.6098], ["O", 0.344, 0.1926, 0.1041], ["O", 0.121, 0.379, 0.3036], ["O", 0.9866, 0.8568, 0.2681], ["O", 0.3529, 0.5697, 0.9252], ["O", 0.954, 0.9496, 0.5847], ["O", 0.1996, 0.4091, 0.9078], ["La", 0.6536, 0.4172, 0.2327], ["La", 0.0549, 0.9725, 0.4063], ["O", 0.4482, 0.8155, 0.9943], ["O", 0.6093, 0.8582, 0.545], ["La", 0.0829, 0.7555, 0.1255], ["O", 0.1537, 0.7454, 0.7192], ["O", 0.7409, 0.9289, 0.7346], ["O", 0.4011, 0.7611, 0.4027], ["O", 0.8626, 0.3606, 0.2791], ["Si", 0.9465, 0.2535, 0.9218], ["O", 0.037, 0.5889, 0.226], ["O", 0.3393, 0.2453, 0.3566], ["O", 0.1413, 0.6242, 0.973], ["O", 0.6631, 0.6292, 0.6222], ["O", 0.8164, 0.0504, 0.1448], ["O", 0.2114, 0.9146, 0.5263], ["O", 0.1733, 0.9217, 0.024], ["O", 0.5599, 0.7895, 0.1864], ["O", 0.5349, 0.0571, 0.8711], ["O", 0.898, 0.378, 0.9484], ["O", 0.7914, 0.4767, 0.7332], ["La", 0.6761, 0.0992, 0.003], ["La", 0.5135, 0.2218, 0.7319], ["O", 0.8649, 0.6916, 0.7014], ["O", 0.2635, 0.7164, 0.204], ["O", 0.4154, 0.7334, 0.7331], ["La", 0.434, 0.3884, 0.4713], ["O", 0.9103, 0.8334, 0.046], ["La", 0.4961, 0.5495, 0.7316], ["La", 0.8301, 0.169, 0.3111], ["La", 0.7159, 0.4649, 0.9444], ["La", 0.5303, 0.9024, 0.7353], ["O", 0.5591, 0.3892, 0.6152], ["O", 0.6704, 0.8845, 0.0129], ["O", 0.4696, 0.5216, 0.2984], ["O", 0.926, 0.4754, 0.5153], ["La", 0.3589, 0.8871, 0.2734], ["O", 0.6968, 0.643, 0.8408], ["O", 0.007, 0.2331, 0.801], ["La", 0.4185, 0.3499, 0.9986], ["La", 0.3512, 0.0451, 0.959], ["O", 0.4742, 0.0496, 0.6226]]}, "structure_after_r2scan": {"lattice_angstrom": [[11.681, -0.259, 0.012], [-0.259, 12.117, -0.099], [0.012, -0.099, 11.814]], "sites_fractional": [["O", 0.2254, 0.0261, 0.3018], ["O", 0.5035, 0.9977, 0.1174], ["O", 0.1366, 0.1176, 0.6239], ["O", 0.4669, 0.0219, 0.3777], ["La", 0.1159, 0.9358, 0.7013], ["Si", 0.5454, 0.8765, 0.0703], ["O", 0.7864, 0.9812, 0.3899], ["La", 0.0379, 0.326, 0.4641], ["La", 0.3096, 0.0913, 0.5092], ["O", 0.6929, 0.1814, 0.653], ["O", 0.6369, 0.2328, 0.3713], ["La", 0.622, 0.0512, 0.4959], ["O", 0.9684, 0.961, 0.8384], ["O", 0.1467, 0.6254, 0.4836], ["O", 0.2759, 0.4864, 0.1012], ["La", 0.7425, 0.3694, 0.5542], ["Si", 0.2389, 0.523, 0.9728], ["O", 0.8036, 0.5132, 0.1425], ["La", 0.7868, 0.8291, 0.5531], ["La", 0.4858, 0.1614, 0.248], ["O", 0.0276, 0.1514, 0.334], ["O", 0.0342, 0.2233, 0.0294], ["La", 0.8153, 0.827, 0.8697], ["O", 0.7579, 0.7299, 0.3743], ["La", 0.1902, 0.2067, 0.229], ["La", 0.8725, 0.1069, 0.6927], ["La", 0.2984, 0.7384, 0.5649], ["O", 0.6945, 0.499, 0.4052], ["La", 0.1934, 0.2755, 0.745], ["O", 0.1405, 0.4095, 0.617], ["O", 0.6042, 0.2555, 0.1039], ["Si", 0.7629, 0.6095, 0.7196], ["O", 0.4134, 0.571, 0.5604], ["La", 0.7878, 0.8657, 0.2217], ["La", 0.9843, 0.4202, 0.1399], ["La", 0.8771, 0.581, 0.3525], ["La", 0.5654, 0.6562, 0.4332], ["O", 0.5509, 0.3906, 0.8572], ["La", 0.2758, 0.7628, 0.8789], ["O", 0.5617, 0.4924, 0.0714], ["O", 0.8496, 0.1449, 0.9152], ["La", 0.0484, 0.5702, 0.6486], ["La", 0.4455, 0.6279, 0.1245], ["La", 0.9958, 0.015, 0.0235], ["La", 0.2244, 0.5691, 0.3106], ["O", 0.3049, 0.938, 0.7957], ["O", 0.3474, 0.2126, 0.8631], ["O", 0.8774, 0.2232, 0.5172], ["O", 0.35, 0.2606, 0.6129], ["O", 0.3459, 0.1924, 0.1051], ["O", 0.1379, 0.3838, 0.2969], ["O", 0.9826, 0.8426, 0.2711], ["O", 0.3608, 0.5853, 0.9276], ["O", 0.95, 0.9458, 0.5809], ["O", 0.223, 0.4118, 0.8976], ["La", 0.6517, 0.4146, 0.2348], ["La", 0.0487, 0.9705, 0.4034], ["O", 0.4438, 0.8254, 0.9905], ["O", 0.5937, 0.8564, 0.5455], ["La", 0.0762, 0.7516, 0.1181], ["O", 0.1563, 0.7349, 0.7167], ["O", 0.7371, 0.9322, 0.7295], ["O", 0.3851, 0.7363, 0.3858], ["O", 0.879, 0.3577, 0.2906], ["Si", 0.9438, 0.2497, 0.9262], ["O", 0.0416, 0.5897, 0.2266], ["O", 0.3419, 0.2393, 0.3617], ["O", 0.1382, 0.611, 0.9692], ["O", 0.6674, 0.6307, 0.623], ["O", 0.8202, 0.0495, 0.1476], ["O", 0.2126, 0.9078, 0.5155], ["O", 0.1694, 0.9205, 0.0204], ["O", 0.56, 0.7979, 0.1807], ["O", 0.5349, 0.0671, 0.8732], ["O", 0.8819, 0.3612, 0.9655], ["O", 0.799, 0.4834, 0.7307], ["La", 0.6775, 0.1044, 0.0063], ["La", 0.5126, 0.2253, 0.7325], ["O", 0.871, 0.6984, 0.7023], ["O", 0.2638, 0.7222, 0.1831], ["O", 0.4204, 0.7345, 0.7385], ["La", 0.4092, 0.3904, 0.4837], ["O", 0.9071, 0.8343, 0.0433], ["La", 0.4975, 0.5575, 0.7371], ["La", 0.8301, 0.1678, 0.3133], ["La", 0.7176, 0.4688, 0.9478], ["La", 0.5231, 0.9106, 0.7381], ["O", 0.5525, 0.391, 0.6117], ["O", 0.6678, 0.8944, 0.0065], ["O", 0.4678, 0.5215, 0.2993], ["O", 0.9255, 0.483, 0.5108], ["La", 0.3538, 0.8832, 0.2776], ["O", 0.6996, 0.6405, 0.842], ["O", 0.9957, 0.2508, 0.7993], ["La", 0.4134, 0.3473, 0.9985], ["La", 0.3486, 0.0451, 0.9594], ["O", 0.4696, 0.0545, 0.6228]]}, "run_times": ["r²SCAN and HSE06 on the channel's crystal in our DFT code (4 atoms): 11 s on 16 vCPUs (Intel Xeon).", "melt, quench and vibrations of the glass with PET-MAD, 6 runs (97 atoms): 786 to 857 s each on 4 vCPUs (Intel Xeon).", "r²SCAN relaxation of the glass in our DFT code, 6 runs (97 atoms): 129 to 767 s each on 16 vCPUs (AMD EPYC, Intel Xeon).", "levels of the glass in our DFT code, once with HSE06 and twice with dielectric-dependent PBE0, 6 runs (97 atoms): 252 to 488 s each on 16 vCPUs (AMD EPYC, Intel Xeon).", "melt and quench of the insulator on the channel with PET-MAD, 10 runs (274 atoms): 619 to 1,466 s each on 16 vCPUs (AMD EPYC, Intel Xeon).", "r²SCAN relaxation of the stack in our DFT code, 10 runs (364 atoms): 584 to 950 s each on 16 vCPUs (AMD EPYC, Intel Xeon)."]}